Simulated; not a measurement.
{"formula": "Ti5Fe4Au", "space_group": "P4/mmm", "property": "Bader charges", "method": {"name": "r²SCAN, with Bader's analysis of the density", "program": "our DFT code", "known_error": "In our tests on over 100 crystals, our DFT code's and VASP's mean charges of an element differed by 0.01 e in the median, and by about 0.3 e at most, in perchlorates, where our DFT code's match a calculation with all the electrons."}, "notes": ["Sites are numbered by element in the order of the structure's list, and are given only where an element's atoms differ by 0.05 e or more.", "A Bader charge is not an oxidation state: in a salt it's usually smaller, and in an alloy it also counts how the atoms share the space.", "Our own script averages the atoms' charges, and gives any maximum of the density on a bond between two like atoms of a non-metal or metalloid to those atoms.", "Electrons between the atoms, as in an electride, count as an atom's unless the density has a maximum there.", "The values leave out spin–orbit coupling.", "The remaining notes are on the crystal's structure and ground state.", "r²SCAN puts the magnetic metals Cr, Fe and Co too low in energy beside many of their compounds, so one that has been made can seem unstable, most of all where that element is among its competing phases.", "r²SCAN can give a metal moments that are too large, or that the real one lacks, and can choose the wrong order."], "values": {"mean_charges_e": {"Ti": 1.24, "Fe": -1.23, "Au": -1.27}, "charges_of_unlike_sites_e": {"Ti1": 1.21, "Ti2": 1.21, "Ti3": 1.28}, "mean_basin_volumes_Å3": {"Ti": 10.3, "Fe": 17.0, "Au": 22.6}}, "structure": {"cell": {"a": 3.013, "c": 15.631}, "sites": [["Ti", "1a", 0, 0, 0], ["Ti", "2g", 0, 0, 0.1902], ["Ti", "2g", 0, 0, 0.379], ["Fe", "2h", 0.5, 0.5, 0.0957], ["Fe", "2h", 0.5, 0.5, 0.289], ["Au", "1d", 0.5, 0.5, 0.5]], "relaxed_in": "r²SCAN", "starting_structure": "a calculated one from the Alexandria database"}, "ground_state": {"method": "r²SCAN", "program": "our DFT code", "energy_above_hull_meV_per_atom": 30, "magnetic_order": "antiferromagnetic"}, "run_times": {"this_property": ["Our DFT code, r²SCAN single point with Bader charges (20 atoms, 338 k-points, spin-polarised): 11 min on 16 vCPUs (AMD EPYC)."]}}